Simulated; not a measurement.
{"formula": "Li4Ba", "space_group": "P6_3/mmc", "property": "orbital make-up of the electronic states", "method": {"name": "r²SCAN, with Löwdin's projections of the states", "program": "our DFT code", "known_error": "In our tests on 61 crystals, our DFT code and VASP agreed within 0.05 eV on a centre and 1 point on a share nine times in ten, but another choice of orbitals often changes a share by 10 to 60% of itself, and typically moves a centre by 0.1 eV, or by 0.3 for an early metal's d and 0.7 for a metal's p."}, "notes": ["Our DFT code projects the states on free atoms' orbitals, made orthogonal by Löwdin's method, and our own script averages over energy, so counts and shares are approximate.", "A shell's centre is the mean energy of the middle 80% of its filled states, over all its element's atoms, and its marks are the means around their 10% and 90% points. Its count includes its share of the bonds, so a formally empty shell has one too.", "Energies are from the Fermi level, and states are counted down to −17 eV. A shell may have gaps between its marks, so its centre is a mean and needn't be a level. Weight in a distant band can pull a mark far out, and the centre too.", "Densities of states are of both spins, and are converged to about 5%, except beside narrow peaks and in dips. Those at the Fermi level are averaged over about 0.1 eV, so beside a steep edge they take in its tail.", "The empty d shell of Ba is projected on for the shares, and not for the counts.", "The d shell of Ba is wide enough to take in part of the neighbours' states, so its weight at the Fermi level can be too high.", "These states are calculated without spin–orbit coupling, which would split Ba 5p."], "caution": "Some of these results are doubtful; see the notes after them.", "structure": {"cell": {"a": 10.892, "c": 8.993}, "sites": [["Li", "2a", 0, 0, 0], ["Li", "4f", "1/3", "2/3", 0.0858], ["Li", "6h", 0.9008, 0.8016, 0.25], ["Li", "12k", 0.163, 0.326, 0.0664], ["Ba", "6h", 0.5277, 0.0554, 0.25]], "relaxed_in": "r²SCAN", "starting_structure": "a measured one from the Crystallography Open Database"}, "values": {"filled_shells": {"Ba 5p": {"electrons_per_atom": 6.0, "centre_eV": -14.67, "lower_mark_eV": -14.8, "upper_mark_eV": -14.6}}, "states_at_the_fermi_level_per_eV_per_atom": 0.62, "mean_states_per_eV_per_atom_in_ranges_from_the_fermi_level": {"−1.5 to 0 eV": 0.5, "−0.3 to 0 eV": 0.57, "0 to 0.3 eV": 0.62, "0 to 1.5 eV": 0.84}, "shares_at_the_fermi_level_percent": {"Ba 5d": 38, "the rest": 62}, "states_at_the_fermi_level_per_eV_per_atom_of_its_element": {"Ba 5d": 1.18}}, "ground_state": {"method": "r²SCAN", "program": "our DFT code", "energy_above_hull_meV_per_atom": 0, "magnetic_order": "none"}, "notes_on_the_results": {"notes": ["Within 1.5 eV of the Fermi level the density of states, per eV and atom and averaged over about 0.1 eV, is highest (1.24) at +0.70 eV. It stays above half of that from +0.18 to +1.33 eV. Within 1.5 eV of the Fermi level it is lowest (0.40) at the lower end of that range.", "The rest of the states lies in shells that aren't named, such as most elements' outer s, or in no orbital, as between the atoms. At the Fermi level it is so large that the named shells are a poor description. Most metals' empty p shells aren't projected on, so their neighbours' counts and shares take in part of that weight."]}, "run_times": {"this_property": ["Our DFT code, r²SCAN single point with density of states, 2 runs (30 atoms, 4×4×4 k-mesh, 392-point k-mesh for the density of states): 33 to 57 s each on 16 vCPUs.", "Of these, the runs added for the analysis of the shells (methods run: r²SCAN) used 8.8 vCPU-minutes.", "Of these, the runs added for the analysis of the Fermi level (methods run: r²SCAN) used 15 vCPU-minutes.", "A calculation may also rest on runs that weren't added for it."]}}